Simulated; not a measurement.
{"formula": "Co2FeV3(PO4)6", "space_group": "P1", "property": "electric field gradients and quadrupole couplings", "method": {"name": "r²SCAN+U (U = 2.3 eV on Co, 2.5 eV on Fe and 1 eV on V)", "program": "dft", "known_error": "In our tests on 74 crystals, none a known magnet or with a U, 83 quadrupole couplings lay typically 10% from the measured ones, but small ones can be far off, and in four salts with nearly degenerate d orbitals Fe's Mössbauer splittings were mostly 1.6 to 3 times too large."}, "notes": ["The gradients are for atoms at rest. Vzz is the tensor's principal value of largest size. A coupling is the size of eQVzz/h, for the isotope's tabulated quadrupole moment Q (Stone, IAEA, INDC(NDS)-0833, 2021). A site's number counts its element's sites in the structure's order.", "The gradients are those of the magnetic state, whose order, uneven filling of the orbitals or slight distortion can give a site a gradient or an asymmetry that the structure's symmetry forbids. Where it makes a site's atoms differ, the largest is given. An NQR line leaves out the hyperfine field of that order, which would split it.", "The remaining notes are on the crystal's structure and ground state.", "In our tests on oxides, the gap in r²SCAN with a U missed measured ones by 0.5 eV on average, and was about as often too wide as too narrow.", "r²SCAN+U can choose the wrong magnetic order, or give one to a crystal that really has none.", "With a U, an order of the d orbitals can distort a crystal far more than it really does."], "caution": "Some of these results are doubtful; see the notes after them.", "values": {"sites": {"Co1": {"Vzz_1e21_V_per_m2": -7.56, "asymmetry": 0.83, "isotope": "59Co", "quadrupole_coupling_size_MHz": 76.8, "highest_NQR_line_MHz": 15.2}, "Co2": {"Vzz_1e21_V_per_m2": 7.76, "asymmetry": 0.98, "isotope": "59Co", "quadrupole_coupling_size_MHz": 78.8, "highest_NQR_line_MHz": 15.1}, "Fe": {"Vzz_1e21_V_per_m2": 1.24, "asymmetry": 0.27}, "V1": {"Vzz_1e21_V_per_m2": -10.3, "asymmetry": 0.23, "Vzz_axis": "at 60° to its shortest bond (to O)", "isotope": "51V", "quadrupole_coupling_size_MHz": 12.9, "highest_NQR_line_MHz": 2.75}, "V2": {"Vzz_1e21_V_per_m2": -7.18, "asymmetry": 0.84, "Vzz_axis": "at 75° to its shortest bond (to O)", "isotope": "51V", "quadrupole_coupling_size_MHz": 9.03, "highest_NQR_line_MHz": 1.79}, "V3": {"Vzz_1e21_V_per_m2": -10.1, "asymmetry": 0.15, "Vzz_axis": "at 61° to its shortest bond (to O)", "isotope": "51V", "quadrupole_coupling_size_MHz": 12.7, "highest_NQR_line_MHz": 2.71}, "P1": {"Vzz_1e21_V_per_m2": -2.14, "asymmetry": 0.33}, "P2": {"Vzz_1e21_V_per_m2": -1.84, "asymmetry": 0.29}, "P3": {"Vzz_1e21_V_per_m2": -2.15, "asymmetry": 0.27}, "P4": {"Vzz_1e21_V_per_m2": -2.15, "asymmetry": 0.47}, "P5": {"Vzz_1e21_V_per_m2": -2.53, "asymmetry": 0.26}, "P6": {"Vzz_1e21_V_per_m2": -1.97, "asymmetry": 0.39}, "O1": {"Vzz_1e21_V_per_m2": 10.2, "asymmetry": 0.25, "isotope": "17O", "quadrupole_coupling_size_MHz": 6.29, "highest_NQR_line_MHz": 1.86}, "O2": {"Vzz_1e21_V_per_m2": 9.31, "asymmetry": 0.71, "isotope": "17O", "quadrupole_coupling_size_MHz": 5.76, "highest_NQR_line_MHz": 1.6}, "O3": {"Vzz_1e21_V_per_m2": 9.36, "asymmetry": 0.72, "isotope": "17O", "quadrupole_coupling_size_MHz": 5.8, "highest_NQR_line_MHz": 1.61}, "O4": {"Vzz_1e21_V_per_m2": 9.98, "asymmetry": 0.15, "isotope": "17O", "quadrupole_coupling_size_MHz": 6.18, "highest_NQR_line_MHz": 1.85}, "O5": {"Vzz_1e21_V_per_m2": 10.2, "asymmetry": 0.24, "isotope": "17O", "quadrupole_coupling_size_MHz": 6.3, "highest_NQR_line_MHz": 1.87}, "O6": {"Vzz_1e21_V_per_m2": 9.65, "asymmetry": 0.6, "isotope": "17O", "quadrupole_coupling_size_MHz": 5.97, "highest_NQR_line_MHz": 1.69}, "O7": {"Vzz_1e21_V_per_m2": 9.29, "asymmetry": 0.73, "isotope": "17O", "quadrupole_coupling_size_MHz": 5.75, "highest_NQR_line_MHz": 1.59}, "O8": {"Vzz_1e21_V_per_m2": 10.0, "asymmetry": 0.15, "isotope": "17O", "quadrupole_coupling_size_MHz": 6.19, "highest_NQR_line_MHz": 1.85}, "O9": {"Vzz_1e21_V_per_m2": 10.0, "asymmetry": 0.21, "isotope": "17O", "quadrupole_coupling_size_MHz": 6.2, "highest_NQR_line_MHz": 1.84}, "O10": {"Vzz_1e21_V_per_m2": 9.42, "asymmetry": 0.54, "isotope": "17O", "quadrupole_coupling_size_MHz": 5.83, "highest_NQR_line_MHz": 1.66}, "O11": {"Vzz_1e21_V_per_m2": 9.69, "asymmetry": 0.63, "isotope": "17O", "quadrupole_coupling_size_MHz": 6.0, "highest_NQR_line_MHz": 1.69}, "O12": {"Vzz_1e21_V_per_m2": 9.74, "asymmetry": 0.1, "isotope": "17O", "quadrupole_coupling_size_MHz": 6.03, "highest_NQR_line_MHz": 1.81}, "O13": {"Vzz_1e21_V_per_m2": 10.1, "asymmetry": 0.16, "isotope": "17O", "quadrupole_coupling_size_MHz": 6.23, "highest_NQR_line_MHz": 1.86}, "O14": {"Vzz_1e21_V_per_m2": 9.71, "asymmetry": 0.62, "isotope": "17O", "quadrupole_coupling_size_MHz": 6.01, "highest_NQR_line_MHz": 1.69}, "O15": {"Vzz_1e21_V_per_m2": 9.58, "asymmetry": 0.62, "isotope": "17O", "quadrupole_coupling_size_MHz": 5.93, "highest_NQR_line_MHz": 1.67}, "O16": {"Vzz_1e21_V_per_m2": 10.0, "asymmetry": 0.25, "isotope": "17O", "quadrupole_coupling_size_MHz": 6.2, "highest_NQR_line_MHz": 1.84}, "O17": {"Vzz_1e21_V_per_m2": 9.82, "asymmetry": 0.15, "isotope": "17O", "quadrupole_coupling_size_MHz": 6.08, "highest_NQR_line_MHz": 1.82}, "O18": {"Vzz_1e21_V_per_m2": 9.26, "asymmetry": 0.72, "isotope": "17O", "quadrupole_coupling_size_MHz": 5.73, "highest_NQR_line_MHz": 1.59}, "O19": {"Vzz_1e21_V_per_m2": 9.48, "asymmetry": 0.56, "isotope": "17O", "quadrupole_coupling_size_MHz": 5.87, "highest_NQR_line_MHz": 1.67}, "O20": {"Vzz_1e21_V_per_m2": 9.95, "asymmetry": 0.25, "isotope": "17O", "quadrupole_coupling_size_MHz": 6.16, "highest_NQR_line_MHz": 1.83}, "O21": {"Vzz_1e21_V_per_m2": 9.8, "asymmetry": 0.03, "isotope": "17O", "quadrupole_coupling_size_MHz": 6.07, "highest_NQR_line_MHz": 1.82}, "O22": {"Vzz_1e21_V_per_m2": 9.33, "asymmetry": 0.72, "isotope": "17O", "quadrupole_coupling_size_MHz": 5.78, "highest_NQR_line_MHz": 1.6}, "O23": {"Vzz_1e21_V_per_m2": 9.32, "asymmetry": 0.71, "isotope": "17O", "quadrupole_coupling_size_MHz": 5.77, "highest_NQR_line_MHz": 1.6}, "O24": {"Vzz_1e21_V_per_m2": 10.1, "asymmetry": 0.24, "isotope": "17O", "quadrupole_coupling_size_MHz": 6.22, "highest_NQR_line_MHz": 1.85}}}, "structure": {"cell": {"a": 8.396, "b": 8.411, "c": 8.417, "alpha": 60.92, "beta": 60.94, "gamma": 60.93}, "sites": [["Co", "1a", 0, 0, 0], ["Co", "1a", 0.4997, 0.4998, 0.4987], ["Fe", "1a", 0.3571, 0.3569, 0.3563], ["V", "1a", 0.1433, 0.1432, 0.1442], ["V", "1a", 0.6393, 0.6426, 0.6404], ["V", "1a", 0.8562, 0.8559, 0.8563], ["P", "1a", 0.0424, 0.7502, 0.4576], ["P", "1a", 0.2492, 0.5439, 0.9569], ["P", "1a", 0.4563, 0.0434, 0.7502], ["P", "1a", 0.5436, 0.9565, 0.2485], ["P", "1a", 0.7508, 0.4569, 0.044], ["P", "1a", 0.9569, 0.2497, 0.5437], ["O", "1a", 0.0046, 0.1795, 0.3826], ["O", "1a", 0.0612, 0.9142, 0.2594], ["O", "1a", 0.0855, 0.7416, 0.937], ["O", "1a", 0.1133, 0.3138, 0.5089], ["O", "1a", 0.1803, 0.3825, 0.0033], ["O", "1a", 0.239, 0.591, 0.4488], ["O", "1a", 0.2575, 0.0619, 0.914], ["O", "1a", 0.3128, 0.5102, 0.113], ["O", "1a", 0.3823, 0.0037, 0.1776], ["O", "1a", 0.4088, 0.5546, 0.7593], ["O", "1a", 0.4481, 0.2387, 0.5906], ["O", "1a", 0.4919, 0.885, 0.688], ["O", "1a", 0.5072, 0.1139, 0.3116], ["O", "1a", 0.5529, 0.7601, 0.4066], ["O", "1a", 0.5918, 0.447, 0.2407], ["O", "1a", 0.6161, 0.9959, 0.8225], ["O", "1a", 0.6915, 0.4907, 0.8854], ["O", "1a", 0.7418, 0.9389, 0.0847], ["O", "1a", 0.7596, 0.4093, 0.5529], ["O", "1a", 0.8218, 0.6176, 0.9972], ["O", "1a", 0.8836, 0.6892, 0.4917], ["O", "1a", 0.915, 0.2582, 0.0654], ["O", "1a", 0.9384, 0.0856, 0.7411], ["O", "1a", 0.9946, 0.8224, 0.6173]], "relaxed_in": "r²SCAN+U (U = 2.3 eV on Co, 2.5 eV on Fe and 1 eV on V)", "starting_structure": "a calculated one from the Alexandria database"}, "ground_state": {"method": "r²SCAN+U", "program": "dft", "energy_above_hull_meV_per_atom": 12, "magnetic_order": "ferrimagnetic", "kind_of_order_is_decided_in_this_method": false}, "notes_on_the_results": {"notes": ["By Löwdin's projections, V1's d orbitals hold 3.07 electrons, and dxy + dx²−y² − (dxz + dyz)/2 − dz² is −0.60, with z along the axis of Vzz; V2's d orbitals hold 3.15 electrons, and dxy + dx²−y² − (dxz + dyz)/2 − dz² is −0.51, with z along the axis of Vzz; V3's d orbitals hold 3.08 electrons, and dxy + dx²−y² − (dxz + dyz)/2 − dz² is −0.60, with z along the axis of Vzz. These counts move charge from anions to cations, so they compare only between sites with like neighbours, and to about 0.03 electron. A positive imbalance makes Vzz more positive, but uneven p orbitals, which aren't counted, often outweigh it.", "Where the asymmetry is near 1, Vzz's sign and axis say little.", "The remaining notes are on the crystal's structure and ground state.", "The crystal's structure is within 0.1 Å of space group R3.", "The crystal's relaxation began in space group R3 with 36 atoms in the primitive cell, and didn't keep that symmetry.", "The magnetic order is undecided, since the lowest states are too close to rank with confidence.", "The gap depends on the order: in r²SCAN+U and on the same k-points, another state, with opposed spins and no net moment, has a gap that is 0.07 eV wider.", "The electrons with a U may settle in several states, and this is the lowest that a search found in this cell."]}, "run_times": {"this_property": ["r²SCAN+U single point with electric field gradients (36 atoms, 180 k-points, spin-polarised): 6.2 min on 16 vCPUs (AMD EPYC).", "r²SCAN+U single point (36 atoms, 180 k-points, spin-polarised): 7.3 min on 16 vCPUs (AMD EPYC).", "Together these used 3.6 vCPU-hours."]}}